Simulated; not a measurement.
{"material": "amorphous Ge₁₈In₁₆Se₃₇S₂₉", "nominal_atomic_percent": {"Ge": 18.0, "In": 16.0, "S": 29.0, "Se": 37.0}, "how_its_cells_were_made": "A learned potential (a NEP) cooled 6 melts of about 100 atoms (starting temperature 1200 K) at 0.7 K/ps, under 0.3 GPa, and another, PET-MAD, annealed them. VASP, in r²SCAN+rVV10 without spin, then relaxed each glass's atoms and volume at 0 K. The melts were cooled under a load, which was chosen to bring six trial glasses near their measured densities. So fast a quench leaves more disorder than a real glass has, and the composition may really crystallise or unmix.", "cell": "Number 3 of 6. One cell's values scatter about the glass's.", "atoms_in_the_cell": {"Ge": 18, "In": 16, "S": 29, "Se": 37}, "structure": {"method": "A learned potential's quench, last relaxed in r²SCAN+rVV10 by our DFT code.", "cubic_cell_side_angstrom": 14.068, "positions_angstrom": {"Ge": [[6.47, 2.35, 2.91], [6.48, 8.4, 13.21], [8.6, 12.68, 9.24], [8.92, 13.79, 1.83], [5.89, 5.69, 10.67], [0.38, 12.13, 10.34], [13.15, 5.14, 12.12], [2.66, 4.72, 12.38], [2.19, 13.78, 12.78], [10.99, 8.22, 6.72], [1.18, 2.71, 5.59], [5.97, 8.13, 2.09], [3.04, 10.48, 8.34], [11.97, 14.04, 8.38], [12.2, 10.7, 13.35], [11.92, 2.65, 7.0], [3.71, 3.99, 4.74], [8.67, 10.83, 6.08]], "In": [[8.36, 12.17, 12.82], [4.32, 2.2, 10.51], [10.98, 5.52, 9.21], [13.4, 7.66, 0.96], [2.59, 12.42, 5.51], [5.12, 10.1, 5.38], [5.17, 12.62, 2.67], [11.47, 6.5, 3.83], [12.95, 3.58, 1.26], [1.35, 11.16, 1.32], [13.21, 14.03, 4.53], [12.7, 13.98, 0.2], [6.75, 9.61, 9.98], [4.84, 2.42, 0.13], [8.13, 3.59, 9.08], [13.39, 9.53, 4.03]], "S": [[3.03, 4.04, 0.36], [4.83, 9.9, 2.86], [6.9, 3.44, 1.06], [2.1, 3.2, 10.9], [13.44, 9.0, 12.85], [5.86, 3.38, 4.85], [2.69, 9.84, 6.14], [12.89, 11.67, 1.24], [13.31, 3.09, 12.94], [13.21, 3.66, 5.5], [0.96, 0.58, 6.14], [10.24, 0.09, 9.74], [10.03, 0.17, 13.96], [7.2, 1.51, 8.24], [9.02, 10.55, 9.62], [1.0, 0.74, 0.24], [10.84, 10.45, 6.37], [9.64, 7.09, 5.43], [5.22, 12.63, 5.13], [1.45, 14.05, 10.66], [3.33, 6.09, 4.05], [2.15, 2.84, 3.6], [12.96, 1.95, 8.84], [7.38, 7.34, 11.39], [13.93, 11.74, 4.97], [4.71, 1.13, 2.38], [7.05, 13.0, 0.87], [10.65, 7.92, 8.85], [4.33, 0.55, 12.56]], "Se": [[4.95, 6.97, 5.27], [6.27, 3.57, 11.69], [13.47, 5.36, 9.83], [0.97, 6.37, 12.88], [11.46, 8.77, 2.44], [6.72, 6.67, 3.76], [3.76, 6.51, 11.19], [9.71, 4.19, 10.96], [10.13, 12.04, 2.9], [9.96, 10.16, 13.15], [6.51, 5.58, 8.44], [7.2, 13.54, 10.93], [10.15, 4.17, 7.03], [9.6, 5.15, 2.51], [8.27, 10.88, 3.73], [2.72, 3.87, 6.92], [12.54, 12.52, 11.84], [4.71, 7.29, 0.25], [5.04, 1.88, 8.07], [10.43, 4.39, 0.5], [2.47, 12.88, 2.86], [4.57, 8.73, 8.89], [11.35, 6.34, 13.36], [1.32, 8.82, 2.4], [8.39, 1.15, 3.65], [7.98, 8.62, 0.96], [1.38, 9.98, 10.02], [6.04, 10.56, 12.36], [11.1, 0.51, 6.14], [13.76, 5.55, 2.65], [7.13, 9.17, 6.73], [3.47, 12.72, 8.08], [2.5, 11.49, 13.12], [13.31, 12.12, 8.28], [13.21, 7.67, 5.9], [8.04, 12.94, 6.96], [12.25, 1.31, 2.49]]}}, "density": {"method": "The volume that VASP's r²SCAN+rVV10 gave after the learned potential's quench.", "known_error": "It was about 4% under the measured density in 32 chalcogenide glasses and films.", "g_per_cm3": 4.17}, "thermal_conductivity": {"method": "Calculated by the harmonic theory of Allen and Feldman, in r²SCAN+rVV10 without spin, by our plane-wave PAW DFT code. That relaxed the cell's atoms again at its volume, to 0.003 eV/Å, and found its force constants by perturbation theory, at 300 eV and Γ. They were interpolated to 4×4×4 wavevectors, with the long-ranged forces of the Born charges. A mode's diffusivity sums its couplings to the others by the heat flux, and we gave that sum's delta function a Gaussian's standard deviation of 0.49 meV, which is four spacings of the lower half of the modes. The modes have Bose–Einstein statistics, and the structure is frozen at every temperature. Anharmonicity, the long free paths of sound waves, any electrons' heat and a film's interfaces are left out.", "known_error": "It usually reads low, and it failed its check on changes. For about 35 chalcogenide glasses and films at room temperature, it gave a median of about 0.75 of the measured value, and 0.6 to 1.15 for eight in ten. Most bulk selenides read about 0.7, as did Ge₂Sb₂Te₅, the best-measured film, while one laboratory's films and two Te-rich glasses mostly read high. It followed the changes among bulk Ge–Ga–Se glasses, but among like tellurides it did worse than assuming none. Other temperatures are unchecked, and many such glasses soften or crystallise below 600 K.", "at_300_k_w_per_m_k": 0.181, "along_x_y_and_z_at_300_k_w_per_m_k": [0.182, 0.176, 0.185], "by_temperature_w_per_m_k": {"100 K": 0.156, "150 K": 0.169, "200 K": 0.176, "250 K": 0.179, "300 K": 0.181, "400 K": 0.183, "500 K": 0.184, "600 K": 0.185}}, "dielectric_response": {"method": "Perturbation theory in r²SCAN+rVV10 by our DFT code, on one shifted k-point, with the ions' part from the harmonic modes at Γ. One soft mode can dominate that part in a cell.", "known_error": "These weren't checked against measurements, and defect levels in a quenched cell's gap can inflate them. In 99 chalcogenide cells the electronic constant was a median 6% above that of a method in VASP, and the static one 9%.", "electronic_dielectric_constant": 6.4, "static_dielectric_constant": 12.9, "mean_born_charges_e": {"Ge": 2.69, "In": 2.96, "S": -1.74, "Se": -1.23}}, "run_times": ["r²SCAN+rVV10 relaxation, perturbation theory with a field and Allen–Feldman sums in our DFT code (100 atoms): 841 s on 16 vCPUs (AMD EPYC)."]}